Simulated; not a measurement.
{"formula": "Y3Ni2PtIn3", "space_group": "P-62m", "property": "optical response and colour of a metal", "method": {"name": "r²SCAN", "program": "dft", "known_error": "In our tests on 21 metals, its reflectance near 633 nm missed the measured one by 4 percentage points in the median, but by 19 to 28 in copper, TiN and AuAl₂, and in an earlier test by 38 in VN."}, "notes": ["The spectrum is that of independent particles, without local fields or spin–orbit coupling. The free electrons' damping isn't calculated, but taken as 0.1 eV. The transitions between bands are smeared by 0.1 eV, and their lifetimes, which would smooth peaks and dips, are left out.", "A reflectance is a flat surface's at normal incidence, and the colour is that of its mirror reflection in daylight. They and ε are means over polarisations. The film is free-standing and has that mean ε, and the sunlight is AM1.5G. The sphere is far smaller than the wavelength, and a value for a range is a mean over photon energy. The dip is the lowest clear local minimum from 390 to 750 nm, and its place is only rough.", "The lowest plasmon is taken as the first energy at which ε₁ rises through zero with an ε₂ under 2, or under 5 if that zero is sharp. The strongest peak of energy loss can lie far higher. Over 8 eV ε₁ often grazes zero, so the plasmon can be many eV wide, and another zero could have counted. Its energy hasn't been tested against measurement."], "structure": {"cell": {"a": 7.471, "c": 3.866}, "sites": [["Y", "3f", 0.4062, 0, 0], ["Ni", "2d", "1/3", "2/3", 0.5], ["Pt", "1a", 0, 0, 0], ["In", "3g", 0.7329, 0, 0.5]], "relaxed_in": "r²SCAN", "starting_structure": "a calculated one from the Open Quantum Materials Database"}, "values": {"unscreened_plasma_energy_of_free_electrons_eV": 3.78, "least_unscreened_plasma_energy_over_polarisations_eV": 3.11, "polarisation_of_plasmon_and_onset": "along c", "lowest_plasmon_eV": 12.63, "interband_onset_eV": null, "reflectance_percent": {"450 nm": 55, "550 nm": 53, "633 nm": 47, "650 nm": 48}, "permittivity_at_633_nm": {"ε1": 3.9, "ε2": 17}, "dip_in_reflectance": {"wavelength_nm": 630, "reflectance_percent": 47}, "interband_ε2": {"0.5 eV": 37, "0.75 eV": 32, "1 eV": 31, "1.25 eV": 20, "1.5 eV": 17, "2 eV": 17, "3 eV": 11, "5 eV": 7.0}, "colour_CIELAB": {"L*": 77, "a*": -3, "b*": -2, "C*": 4}, "sunlight_absorbed_by_an_opaque_piece_percent": 45, "daylight_through_a_10_nm_film_percent": 23, "width_of_hyperbolic_range_eV": 0.0, "absorption_of_a_small_sphere_in_water_um2_per_um3": {"400 to 700 nm": 16, "700 to 1350 nm": 6.9}, "mean_interband_ε2_from_800_to_2500_nm": 26}, "ground_state": {"method": "r²SCAN", "program": "dft", "energy_above_hull_meV_per_atom": 59, "magnetic_order": "none"}, "notes_on_the_results": {"notes": ["The free electrons' plasma energy is 3.78 eV (3.1 across c and 4.9 along c). The plasmon is given for light polarised along c, where the crystal conducts best. That polarisation's ε₁ first rises through zero at 1.20 eV, but with an ε₂ of 18 that is too damped to count as a plasmon. The lowest zero that is sharp, or has little loss, is the plasmon at 12.63 eV.", "For light polarised along c, the ε₂ of the transitions between bands is already over 1 at 0.3 eV, the lowest energy that is looked at, so no onset is given. A clear window, in which it stays under 1 just above the plasmon, is looked for only where the plasmon lies under 5 eV.", "At 633 nm, depending on the polarisation, it reflects 50% across c and 42% along c, a contrast of 8 points.", "Between 0.5 and 5 eV, a small sphere of it in water absorbs with its most prominent peak at 3.16 eV, where its cross-section for each volume is 33 μm² per μm³ and ε is −1.9 + 9.7i for the polarisation that absorbs most. By 5 eV that cross-section has risen further, to 71. The sphere's plasmon needs ε₁ near −3.5 and a small ε₂.", "From 1.47 eV to 1.77 eV, ε₁ is negative for one polarisation and positive for another, and that is the widest of several such stretches. But to count as hyperbolic it has to be larger in size than ε₂ in both, and no such range is 0.05 eV wide. Within that stretch it comes nearest at 1.60 eV, where ε is 5.4 + 16i across c and −3.8 + 18i along c."]}, "run_times": {"this_property": ["r²SCAN single point with independent-particle optics (9 atoms, 396 k-points, 149 bands, k·p interpolation between the k-points): 1.9 min on 4 vCPUs (AMD EPYC)."]}}